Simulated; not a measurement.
{"formula": "TeSe", "space_group": "P2_12_12_1", "property": "relaxed structure and formation energy", "method": {"name": "r²SCAN+rVV10", "program": "dft", "known_error": "On crystals of molecules or chains in our tests, it missed measured formation enthalpies by 0.07 eV per atom and volumes by 3% on average. Its competing phases and elements may have used one too. Put on one zero, their energies agreed within 0.13 meV per atom in nine of ten, but about one magnetic run in fifty ended in another state."}, "notes": ["The values with spin–orbit coupling rest on a further run, with no atom moved. All the others leave it out.", "The hull is built from a list of measured and predicted phases of these elements, in the same method. Most of those were relaxed by a learned potential and then loosely by DFT, which in a few left the potential's cell as it was.", "A label such as Te1 counts that element's sites, in the structure's order.", "The formation energy is relative to trigonal Te and trigonal Se.", "Without spin–orbit coupling, a narrow gap in r²SCAN+rVV10 of a compound of Sb, Te, Hg or Tl can be too wide as well as too narrow."], "structure": {"cell": {"a": 6.695, "b": 7.568, "c": 11.015}, "sites": [["Te", "4a", 0.2242, 0.0316, 0.396], ["Te", "4a", 0.2333, 0.6391, 0.1926], ["Se", "4a", 0.0915, 0.5733, 0.5513], ["Se", "4a", 0.1206, 0.0679, 0.6167]], "relaxed_in": "r²SCAN+rVV10", "before_relaxation": {"source": "a calculated one from the Alexandria database", "space_group": "P2_12_12_1", "cell": {"a": 6.979, "b": 8.743, "c": 10.643}, "sites": [["Te", "4a", 0.2128, 0.0281, 0.3979], ["Te", "4a", 0.2494, 0.6331, 0.1881], ["Se", "4a", 0.0653, 0.552, 0.5477], ["Se", "4a", 0.1138, 0.1053, 0.624]]}}, "values": {"formation_energy_eV_per_atom": 0.066, "energy_above_hull_meV_per_atom": 83, "cohesive_energy_eV_per_atom": 2.54, "band_gap_eV": 0.88, "gap_is_direct": false, "least_direct_gap_eV": 1.13, "density_g_per_cm3": 4.92, "volume_Å3_per_atom": 34.88, "magnetic_order": "none", "formation_energy_with_spin_orbit_eV_per_atom": 0.066, "band_gap_with_spin_orbit_eV": 0.83, "least_direct_gap_with_spin_orbit_eV": 1.07, "dimensions_of_bonding": 1, "is_polar": false, "nearest_neighbours_Å": {"Te–Se": 2.53}, "neighbours": {"Te1": "2 Se at 2.54 and 2.65 Å (94° apart)", "Te2": "2 Se at 2.53 and 2.56 Å (100° apart)", "Se1": "2 Te at 2.53 and 2.65 Å (96° apart)", "Se2": "2 Te at 2.54 and 2.56 Å (108° apart)"}, "lowest_mixture_of_other_formulas": [{"formula": "Te2Se", "space_group": "C2", "share_of_atoms": 0.5, "formation_energy_eV_per_atom": -0.019, "structure_is_from": "our own calculations"}, {"formula": "TeSe2", "space_group": "C2", "share_of_atoms": 0.5, "formation_energy_eV_per_atom": -0.014, "structure_is_from": "the Materials Project"}], "energy_above_that_mixture_meV_per_atom": 83}, "measured": ["Measured on Se0.5Te0.5 (alloy, P3121): optical gap 0.75 eV (approximate, nominal composition, optical absorption)."], "notes_on_the_results": {"notes": ["DFT reaches this structure both by itself and after a learned potential has taken the relaxation's first steps. No distortion of lower symmetry was looked for, except any that an order of spins or orbitals brings, so the crystal may be unstable against one.", "The strongest bonds, judged by their lengths, form chains, and the shortest contact between those is Te–Se at 3.33 Å.", "Another structure of this formula, one from the Materials Project in space group P1, lies 81 meV per atom below the crystal. That structure has a formation energy of −0.015 eV per atom and 30.1 Å³ per atom, and is listed with 6 atoms in its primitive cell. On its own mesh of k-points, that structure's gap is 0.8 eV in r²SCAN+rVV10 (a full calculation, which looks between those k-points, may find it up to 1 eV narrower, or closed).", "No moments survive from a start with parallel spins.", "The band gap is indirect, from the zone-boundary point k = (0, 0.5, 0) to a point near k = (0.46, 0.04, 0). The least direct gap lies at a point near k = (0, 0.35, 0). Here k is in the reciprocal axes of the conventional cell."]}, "run_times": {"relaxation_and_ground_state": ["The learned potential PET-MAD, first guess at the structure, which DFT may not use (16 atoms): 18 s on 4 vCPUs (AMD EPYC).", "r²SCAN+rVV10 single point, 3 runs (16 atoms): from 22 s (24 k-points) to 43 s (18 k-points, spin-polarised) on 4 vCPUs (AMD EPYC), summing to 1.7 min.", "r²SCAN+rVV10 relaxation, 4 runs (16 atoms): from 14 s (72 k-points, 2 steps) to 60 s (36 k-points, 13 steps) on 16 vCPUs (AMD EPYC), summing to 2.3 min.", "r²SCAN+rVV10 single point with band energies, 3 runs (16 atoms, 54 k-points): from 27 s (bands at 17 k-points) to 48 s (bands at 24 k-points) on 16 vCPUs, summing to 2.0 min.", "r²SCAN+rVV10+SOC single point with band energies (16 atoms, 24 k-points, bands at 15 k-points): 48 s on 16 vCPUs (AMD EPYC).", "Together these used 90 vCPU-minutes."]}}